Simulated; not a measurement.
{"formula": "K2Ag2GeSe4", "space_group": "Fddd", "property": "Bader charges", "method": {"name": "r²SCAN+rVV10, with Bader's analysis of the density", "program": "our DFT code", "known_error": "In our tests on over 100 crystals, our DFT code's and VASP's mean charges of an element differed by 0.01 e in the median, and by about 0.3 e at most, in perchlorates, where our DFT code's match a calculation with all the electrons."}, "notes": ["A Bader charge is not an oxidation state: in a salt it's usually smaller, and in an alloy it also counts how the atoms share the space.", "Our own script averages the atoms' charges, and gives any maximum of the density on a bond between two like atoms of a non-metal or metalloid to those atoms.", "The remaining notes are on the crystal's structure and ground state.", "r²SCAN+rVV10 puts Cu's and Ag's filled d levels too high, so such a compound's gap is typically 0.6 to 1.1 eV too narrow, and can close."], "structure": {"origin_choice": 2, "cell": {"a": 6.613, "b": 13.646, "c": 21.678}, "sites": [["K", "16g", 0.125, 0.125, 0.3111], ["Ag", "16g", 0.125, 0.125, 0.552], ["Ge", "8a", 0.125, 0.125, 0.125], ["Se", "32h", 0.07, 0.267, 0.4371]], "relaxed_in": "r²SCAN+rVV10", "starting_structure": "a calculated one from the Materials Project"}, "values": {"mean_charges_e": {"K": 0.82, "Ag": 0.26, "Ge": 0.97, "Se": -0.78}, "mean_basin_volumes_Å3": {"K": 22.2, "Ag": 24.1, "Ge": 15.6, "Se": 34.1}}, "ground_state": {"method": "r²SCAN+rVV10", "program": "our DFT code", "energy_above_hull_meV_per_atom": 0, "magnetic_order": "none"}, "run_times": {"this_property": ["Our DFT code, r²SCAN+rVV10 single point with Bader charges (18 atoms, 81 k-points): 23 s on 16 vCPUs (AMD EPYC)."]}}